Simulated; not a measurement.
{"formula": "Mg3Ni", "space_group": "Pnma", "property": "orbital make-up of the electronic states", "method": {"name": "r²SCAN, with Löwdin's projections of the states", "program": "our DFT code", "known_error": "In our tests on 61 crystals, our DFT code and VASP agreed within 0.05 eV on a centre and 1 point on a share nine times in ten, but another choice of orbitals often changes a share by 10 to 60% of itself, and typically moves a centre by 0.1 eV, or by 0.3 for an early metal's d and 0.7 for a metal's p."}, "notes": ["Our DFT code projects the states on free atoms' orbitals, made orthogonal by Löwdin's method, and our own script averages over energy, so counts and shares are approximate.", "A shell's centre is the mean energy of the middle 80% of its filled states, over all its element's atoms, and its marks are the means around their 10% and 90% points. Its count includes its share of the bonds, so a formally empty shell has one too.", "Energies are from the Fermi level, and states are counted down to −12 eV. A shell may have gaps between its marks, so its centre is a mean and needn't be a level. Weight in a distant band can pull a mark far out, and the centre too.", "Densities of states are of both spins, and are converged to about 5%, except beside narrow peaks and in dips. Those at the Fermi level are averaged over about 0.1 eV, so beside a steep edge they take in its tail."], "caution": "Some of these results are doubtful; see the notes after them.", "structure": {"cell": {"a": 6.991, "b": 7.994, "c": 5.274}, "sites": [["Mg", "4c", 0.0326, 0.25, 0.1127], ["Mg", "8d", 0.1715, 0.0575, 0.6284], ["Ni", "4c", 0.3747, 0.25, 0.9158]], "relaxed_in": "r²SCAN", "starting_structure": "a calculated one from the Alexandria database"}, "values": {"filled_shells": {"Ni 3d": {"electrons_per_atom": 9.2, "centre_eV": -1.5, "lower_mark_eV": -2.2, "upper_mark_eV": -1.0}}, "states_at_the_fermi_level_per_eV_per_atom": 0.47, "mean_states_per_eV_per_atom_in_ranges_from_the_fermi_level": {"−1.5 to 0 eV": 1.15, "−0.3 to 0 eV": 0.54, "0 to 0.3 eV": 0.38, "0 to 1.5 eV": 0.35}, "shares_at_the_fermi_level_percent": {"Ni 3d": 23, "the rest": 77}, "states_at_the_fermi_level_per_eV_per_atom_of_its_element": {"Ni 3d": 0.43}}, "ground_state": {"method": "r²SCAN", "program": "our DFT code", "energy_above_hull_meV_per_atom": 38, "magnetic_order": "none"}, "notes_on_the_results": {"notes": ["Within 1.5 eV of the Fermi level the density of states, per eV and atom and averaged over about 0.1 eV, is highest (3.78) at −1.40 eV. It stays above half of that from −1.68 to −1.18 eV, which reaches beyond those 1.5 eV. Within 1.5 eV of the Fermi level it is lowest (0.30) at +0.90 eV.", "The rest of the states lies in shells that aren't named, such as most elements' outer s, or in no orbital, as between the atoms. At the Fermi level it is so large that the named shells are a poor description. Most metals' empty p shells aren't projected on, so their neighbours' counts and shares take in part of that weight."]}, "run_times": {"this_property": ["Our DFT code, r²SCAN single point with density of states (16 atoms, 175 k-points, 1,170-point k-mesh for the density of states): 55 s on 16 vCPUs (Intel Xeon)."]}}